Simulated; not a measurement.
{"subject": "A step of wet etching: the Ge–N bond of Ge(OH)₃–NHGeH₃, attacked in water by HF, with 3 further water molecules", "context": "The cluster is a free molecule that stands for one site of germanium oxynitride, with no lattice to hold it. The etchant is met in dilute HF. Clusters and etchants are crossed systematically, so this needn't be a workable etch, and one step's rate isn't a film's etch rate.", "cluster_smiles": "[OH][Ge:1]([OH])([OH])[NH:2][GeH3]", "etchant_smiles": "[FH:3]", "numbered_atoms": "1 is the centre, 2 leaves it, and 3 or an atom like it attacks. Protons on N, O, S and halogens are free to move, so the names are of the starting forms.", "total_charge": 0, "method": {"search": "A learned potential (OrbMol-v2), with a correction for the solvent that we fitted to DFT, searched at random for the complexes, intermediates and saddles, with protons passing directly or by way of the other molecules. It kept only paths on which the named etchant breaks the named bond, though a water may bind the centre too, and which leave the cluster's other bonds whole. So an attack by another of the molecules, on another bond or on a capping group may be faster. Most of that search ran on a quicker network that we taught to copy the potential, which then refined the lowest. All structures are closed shells, so no path by way of radicals, or of the solid's own electrons and holes, was searched.", "structures_and_vibrations": "B3LYP-D4 in PySCF, in a C-PCM continuum of water with SMD's radii (but at least 2 Å for metals), then converged the lowest candidates, followed each saddle downhill to both its ends by relaxations in short steps, and gave the vibrations, by differences of its forces. Its basis is def2-SVP on H to F, and def2-TZVP on heavier atoms without the main groups' f functions, with diffuse functions on N, chalcogens and halogens. Every structure, vibration and energy here is from DFT or beyond. ", "energies": "Final energies are single points by PySCF, in the def2-TZVPD basis with density fitting, in SMD's continuum of water at 25 °C, with SMD18's radii for Br and I and at least 2 Å for each metal. Elements past Kr have def2's scalar-relativistic core potentials, and there is no other relativity, no spin–orbit coupling and no counterpoise correction. The second continuum is C-PCM, with 1.2 times the van der Waals radii (1.32 Å for H, and at least 2.4 Å for metals) and no surface tensions. The values in a vacuum are on the same structures. There most ions with two or more negative charges don't bind their last electrons, which only the basis holds in. CCSD(T) is a composite estimate of its basis limit in a vacuum, with ωB97M-V's solvation energy added: Hartree–Fock in quadruple zeta, MP2's correlation extrapolated from triple and quadruple zeta (both by PySCF), and Psi4's DLPNO-CCSD(T) less its local MP2 in triple zeta, with its normal cut-offs, but for a tight one on pairs and looser ones on triples. The bases are jun-cc-pV(n+d)Z for H, B to F and Al to Cl, cc-pwCVnZ for the d block, and aug-cc-pwCVnZ less its highest diffuse shell for the heavier p block, with core potentials from Cu on. The d block's outer cores and the heavier p block's d shells are correlated, and other cores are frozen. On 14 small reactions of ours, the local approximation was 0.014 eV (0.6% of their mean size) from canonical CCSD(T) on average, and at most 0.04 eV (3%), and bound every complex a little too weakly.", "charges_and_bond_orders": "Charges, Wiberg's bond orders (both in intrinsic atomic orbitals) and frontier levels are ωB97M-V's in SMD. Atoms are numbered by their lines in that point's own structure, and angles are in degrees.", "free_energies": "A free energy adds to each method's energy the zero-point and thermal terms of a rigid rotor and harmonic oscillator, with Grimme's free-rotor entropy for soft modes, at 1 mol/L. Each state is the lowest arrangement that was found for it, with no symmetry number or entropy of conformers, so values are for one bond. Changes of conformer and of hydrogen bonds, the moves of protons away from an intermediate's centre or within the reactants' and products' complexes, and a metal's uptake of water are all taken to be fast.", "barriers_and_rates": "The barrier is the largest rise in free energy along the path, from the separate reactants, their complex, or any intermediate that is reached before that rise's top. B3LYP-D4, with estimated thermal terms, judges which minima off the path are so reached. But where such a minimum seemed deep enough to raise the barrier, and its way in lay within about 30 kJ/mol of that top, ωB97M-V at 25 °C settles it for all methods. Every method's barrier is along the path that is lowest by ωB97M-V, which needn't be its own lowest. Rates are Eyring's, with no tunnelling or recrossing. The continuum is that of pure water at 25 °C at every temperature, which is a rough stand-in for a hot or concentrated bath, and its own entropy is counted in the energy. Bringing molecules together costs a gas's entropy here, so a barrier from the separate reactants probably grows too fast with temperature, by roughly 15 kJ/mol in 100 K, and these rates give no reliable activation energy."}, "known_errors": "These calculations missed their check against measurements, in every method. On 31 measured rates of molecules in water, ωB97M-V's barriers are 13 kJ/mol (17%) off on average, which is over a hundredfold in rate. It orders 49 of 53 clearly different pairs of molecules' rates rightly, but its differences are about as far off as the measured ones are large. Against 19 etch rates of Si, Ge and their compounds, each taken as one site's barrier, it's 27 kJ/mol (30%) off, and orders only 16 of 21 clear pairs rightly, so it doesn't predict selectivities. Its 22 activation energies are 30 kJ/mol (51%) too low on average. No molecule tested an oxidation, fluoride's attack on Si, or any bond of Si or Ge but Si–O, and nothing tested HfO₂, ZrO₂, a low-k film or any III–V compound but AlN. In our own tests, three new searches in place of the one, with an earlier and less thorough way of following them up, moved 102 barriers by 4 kJ/mol (6%) on average, 13 of them by over 10, and by at most 26. Converging and vibrating the structures again in a triple-zeta basis on every atom moved 21 smaller cases' barriers by 1.2 kJ/mol (1.4%) on average, and by at most 4. The forces leave out the grid's response. Adding it, on a finer grid, moved 34 structures' free energies by 0.3 kJ/mol on average (0.4% of a typical barrier), and by at most 3.", "separate_reactants": {"about": "The zero of every level is the cluster alone at 1 mol/L, and the etchant together with its waters at 1 mol/L, each in the continuum.", "cluster": {"centre": "Ge2", "centre's_charge": 1.73, "centre's_neighbours": [{"atoms": "Ge2–N5", "group": "NH(Ge), which leaves", "length_ang": 1.799, "bond_order": 0.89, "charge": -1.09, "hydrogen_bonds_accepted": 0}, {"atoms": "Ge2–O1", "group": "OH", "length_ang": 1.791, "bond_order": 0.75, "charge": -0.88, "hydrogen_bonds_accepted": 0, "angle_from_the_leaving_atom": 118}, {"atoms": "Ge2–O3", "group": "OH", "length_ang": 1.788, "bond_order": 0.75, "charge": -0.88, "hydrogen_bonds_accepted": 0, "angle_from_the_leaving_atom": 105}, {"atoms": "Ge2–O4", "group": "OH", "length_ang": 1.788, "bond_order": 0.75, "charge": -0.88, "hydrogen_bonds_accepted": 0, "angle_from_the_leaving_atom": 115}], "highest_filled_eV": -9.652, "lowest_empty_eV": 0.614}, "etchant_with_its_waters": {"molecules": "HF + 3 H₂O", "highest_filled_eV": -11.694}}, "mechanism": "associative: the centre takes a new group, and the bond breaks afterwards", "lowest_path_found": [{"point": "the reactants' complex", "molecules": "Ge₂H₈NO₃⁺ + F⁻ + 3 H₂O", "free_energy_at_25_C_kJ_per_mol": {"ωB97M-V": 5.3, "PBE0-D3(BJ)": -1.3, "r²SCAN-D4": -4.1, "LC-ωPBE-D3(BJ)": 4.8, "ωB97M-V in C-PCM": 24.1}, "energy_without_thermal_terms_by_ωB97M-V_kJ_per_mol": -67.5, "centre": "Ge2", "centre's_charge": 1.76, "centre's_neighbours": [{"atoms": "Ge2–N5", "group": "NH₂(Ge), which leaves", "length_ang": 1.921, "bond_order": 0.62, "charge": -0.88, "hydrogen_bonds_accepted": 0}, {"atoms": "Ge2–O1", "group": "OH", "length_ang": 1.756, "bond_order": 0.84, "charge": -0.9, "hydrogen_bonds_accepted": 0, "angle_from_the_leaving_atom": 108}, {"atoms": "Ge2–O3", "group": "OH", "length_ang": 1.76, "bond_order": 0.82, "charge": -0.89, "hydrogen_bonds_accepted": 0, "angle_from_the_leaving_atom": 108}, {"atoms": "Ge2–O4", "group": "OH", "length_ang": 1.768, "bond_order": 0.81, "charge": -0.86, "hydrogen_bonds_accepted": 0, "angle_from_the_leaving_atom": 102}]}, {"point": "saddle 1", "what": "Between the two ends of its descents, Ge2–F7 forms.", "unstable_mode_per_cm": "82i", "that_mode_mostly_changes": ["Ge2–F7"], "free_energy_at_25_C_kJ_per_mol": {"ωB97M-V": 12.6, "PBE0-D3(BJ)": 14.0, "r²SCAN-D4": 6.3, "LC-ωPBE-D3(BJ)": 15.3, "ωB97M-V in C-PCM": 22.3}, "energy_without_thermal_terms_by_ωB97M-V_kJ_per_mol": -56.2, "centre": "Ge2", "centre's_charge": 1.74, "centre's_neighbours": [{"atoms": "Ge2–N5", "group": "NH₂(Ge), which leaves", "length_ang": 1.918, "bond_order": 0.62, "charge": -0.87, "hydrogen_bonds_accepted": 0}, {"atoms": "Ge2–O1", "group": "OH", "length_ang": 1.758, "bond_order": 0.83, "charge": -0.87, "hydrogen_bonds_accepted": 0, "angle_from_the_leaving_atom": 112}, {"atoms": "Ge2–O3", "group": "OH", "length_ang": 1.785, "bond_order": 0.75, "charge": -0.88, "hydrogen_bonds_accepted": 0, "angle_from_the_leaving_atom": 104}, {"atoms": "Ge2–O4", "group": "OH", "length_ang": 1.774, "bond_order": 0.79, "charge": -0.86, "hydrogen_bonds_accepted": 0, "angle_from_the_leaving_atom": 114}, {"atoms": "Ge2–F7", "group": "F", "length_ang": 2.562, "bond_order": 0.12, "charge": -0.69, "hydrogen_bonds_accepted": 2, "angle_from_the_leaving_atom": 74}]}, {"point": "intermediate 1", "what": "an adduct", "molecules": "Ge₂H₈NO₃F + 3 H₂O", "free_energy_at_25_C_kJ_per_mol": {"ωB97M-V": -34.0, "PBE0-D3(BJ)": -28.2, "r²SCAN-D4": -38.1, "LC-ωPBE-D3(BJ)": -28.8, "ωB97M-V in C-PCM": -32.3}, "energy_without_thermal_terms_by_ωB97M-V_kJ_per_mol": -107.2, "centre": "Ge2", "centre's_charge": 1.74, "centre's_neighbours": [{"atoms": "Ge2–N5", "group": "NH₂(Ge), which leaves", "length_ang": 2.002, "bond_order": 0.52, "charge": -0.86, "hydrogen_bonds_accepted": 0}, {"atoms": "Ge2–O1", "group": "OH", "length_ang": 1.8, "bond_order": 0.73, "charge": -0.88, "hydrogen_bonds_accepted": 0, "angle_from_the_leaving_atom": 89}, {"atoms": "Ge2–O3", "group": "OH", "length_ang": 1.812, "bond_order": 0.7, "charge": -0.85, "hydrogen_bonds_accepted": 1, "angle_from_the_leaving_atom": 89}, {"atoms": "Ge2–O4", "group": "OH", "length_ang": 1.807, "bond_order": 0.7, "charge": -0.84, "hydrogen_bonds_accepted": 1, "angle_from_the_leaving_atom": 90}, {"atoms": "Ge2–F7", "group": "F", "length_ang": 1.868, "bond_order": 0.49, "charge": -0.64, "hydrogen_bonds_accepted": 0, "angle_from_the_leaving_atom": 180}]}, {"point": "saddle 2", "what": "Between the two ends of its descents, Ge2–N5 breaks.", "unstable_mode_per_cm": "131i", "that_mode_mostly_changes": ["Ge2–N5"], "free_energy_at_25_C_kJ_per_mol": {"ωB97M-V": 7.6, "PBE0-D3(BJ)": 10.1, "r²SCAN-D4": 3.5, "LC-ωPBE-D3(BJ)": 13.5, "ωB97M-V in C-PCM": 11.1}, "energy_without_thermal_terms_by_ωB97M-V_kJ_per_mol": -57.2, "centre": "Ge2", "centre's_charge": 1.81, "centre's_neighbours": [{"atoms": "Ge2–N5", "group": "NH₂(Ge), which leaves", "length_ang": 2.962, "bond_order": 0.07, "charge": -0.95, "hydrogen_bonds_accepted": 1}, {"atoms": "Ge2–O1", "group": "OH", "length_ang": 1.765, "bond_order": 0.78, "charge": -0.85, "hydrogen_bonds_accepted": 1, "angle_from_the_leaving_atom": 83}, {"atoms": "Ge2–O3", "group": "OH", "length_ang": 1.771, "bond_order": 0.78, "charge": -0.87, "hydrogen_bonds_accepted": 0, "angle_from_the_leaving_atom": 70}, {"atoms": "Ge2–O4", "group": "OH", "length_ang": 1.753, "bond_order": 0.83, "charge": -0.88, "hydrogen_bonds_accepted": 0, "angle_from_the_leaving_atom": 83}, {"atoms": "Ge2–F7", "group": "F", "length_ang": 1.777, "bond_order": 0.6, "charge": -0.59, "hydrogen_bonds_accepted": 0, "angle_from_the_leaving_atom": 168}]}, {"point": "the products' complex", "molecules": "GeH₄O₄F⁻ + GeH₆N⁺ + 2 H₂O", "free_energy_at_25_C_kJ_per_mol": {"ωB97M-V": -40.4, "PBE0-D3(BJ)": -35.4, "r²SCAN-D4": -48.3, "LC-ωPBE-D3(BJ)": -35.5, "ωB97M-V in C-PCM": -33.1}, "energy_without_thermal_terms_by_ωB97M-V_kJ_per_mol": -115.0, "centre": "Ge2", "centre's_charge": 1.75, "centre's_neighbours": [{"atoms": "Ge2–N5", "group": "NH₃(Ge), which leaves", "length_ang": 3.821, "bond_order": 0, "charge": -0.73, "hydrogen_bonds_accepted": 0}, {"atoms": "Ge2–O1", "group": "OH", "length_ang": 1.82, "bond_order": 0.68, "charge": -0.87, "hydrogen_bonds_accepted": 1}, {"atoms": "Ge2–O3", "group": "OH", "length_ang": 1.859, "bond_order": 0.6, "charge": -0.88, "hydrogen_bonds_accepted": 1}, {"atoms": "Ge2–O4", "group": "OH", "length_ang": 1.814, "bond_order": 0.69, "charge": -0.85, "hydrogen_bonds_accepted": 1}, {"atoms": "Ge2–F7", "group": "F", "length_ang": 1.901, "bond_order": 0.45, "charge": -0.67, "hydrogen_bonds_accepted": 0}, {"atoms": "Ge2–O8", "group": "OH", "length_ang": 1.808, "bond_order": 0.72, "charge": -0.89, "hydrogen_bonds_accepted": 0}]}], "barrier": {"at_25_C_kJ_per_mol": {"ωB97M-V": 41.6, "PBE0-D3(BJ)": 38.2, "r²SCAN-D4": 41.5, "LC-ωPBE-D3(BJ)": 42.3, "ωB97M-V in C-PCM": 43.4}, "range_over_the_methods_kJ_per_mol": 5.2, "that_range_as_percent_of_ωB97M-V's_barrier": 13, "by_ωB97M-V_it_runs": "from intermediate 1 to saddle 2", "its_parts_by_ωB97M-V_kJ_per_mol": {"energy_in_a_vacuum": 73.5, "the_continuum": -23.5, "zero_point_energy": -7.1, "thermal_enthalpy": 0.2, "minus_T_times_entropy": -1.6}, "the_same_rise_by_the_structures'_B3LYP-D4_kJ_per_mol": 44.6}, "rates": [{"celsius": 25, "barrier_by_ωB97M-V_kJ_per_mol": 41.6, "log10_of_the_rate_per_second_with_1_mol_per_L_of_etchant": {"ωB97M-V": 5.5, "PBE0-D3(BJ)": 6.1, "r²SCAN-D4": 5.5, "LC-ωPBE-D3(BJ)": 5.4, "ωB97M-V in C-PCM": 5.2}}, {"celsius": 80, "barrier_by_ωB97M-V_kJ_per_mol": 41.5, "log10_of_the_rate_per_second_with_1_mol_per_L_of_etchant": {"ωB97M-V": 6.7, "PBE0-D3(BJ)": 7.2, "r²SCAN-D4": 6.7, "LC-ωPBE-D3(BJ)": 6.6, "ωB97M-V in C-PCM": 6.5}}], "net_reaction": {"about": "That bond's reaction with the neutral reagent, between separate molecules in the continuum with no explicit water, each at 1 mol/L but for water, which is pure. Against eight measured equilibria, ωB97M-V's net reactions are 28 kJ/mol (109%) too favourable for the four in which HF replaces a borate's OH, and 6 (47%) off on average for the rest. Against the NBS tables (Wagman et al., J. Phys. Chem. Ref. Data 11, Suppl. 2, 1982), ωB97M-V in SMD hydrates a lone HF 14 kJ/mol (43%) too weakly, and a water 4 kJ/mol (16%) too strongly, which by itself makes the side with HF too high.", "smiles": "F + [OH][Ge]([OH])([OH])[NH][GeH3] >> [NH2][GeH3] + [OH][Ge]([OH])([OH])[F]", "free_energy_at_25_C_kJ_per_mol": {"ωB97M-V": -36.4, "PBE0-D3(BJ)": -34.4, "r²SCAN-D4": -42.7, "LC-ωPBE-D3(BJ)": -32.5, "CCSD(T)": -31.4, "ωB97M-V in C-PCM": -36.1}, "energy_without_thermal_terms_by_ωB97M-V_kJ_per_mol": -31.1}, "other_saddles_or_held_points": {"about": "These are the structures' own B3LYP-D4 energies, with no thermal terms, above the reactants' complex. None is on the paths above.", "list": [{"between": ["intermediate 1", "an adduct"], "is_a_saddle": true, "energy_kJ_per_mol": 14.3, "changing_bonds_ang": ["Ge–O 2.98"]}, {"between": ["the products' complex", "an adduct"], "is_a_saddle": true, "energy_kJ_per_mol": 60.3, "changing_bonds_ang": ["Ge–N 2.84"]}]}, "starts_in_the_search": 8958, "series": ["Ge(OH)₃ bound to a bridge or a halogen, in which what changes is the group that leaves", "Ge(OH)₃–NHGeH₃ with each etchant"], "structures_ang": {"the separate cluster": ["O -1.308 0.657 2.060", "Ge -0.188 0.834 0.674", "O -1.070 1.335 -0.799", "O 0.800 2.167 1.340", "N 0.746 -0.618 0.169", "Ge 0.477 -1.714 -1.323", "H -1.903 -0.102 1.950", "H -1.661 2.088 -0.641", "H 1.546 2.388 0.760", "H 1.290 -1.045 0.919", "H 1.570 -2.789 -1.235", "H 0.629 -0.851 -2.586", "H -0.927 -2.350 -1.288"], "the reactants' complex": ["O -0.165 -2.287 1.358", "Ge -0.263 -0.579 1.755", "O 1.270 0.286 1.759", "O -1.121 -0.320 3.278", "N -1.431 0.270 0.488", "Ge -1.476 2.233 0.352", "F 1.039 -2.542 -0.849", "O 1.394 1.135 -2.345", "O 2.632 -0.482 -0.397", "O -0.506 -0.811 -1.960", "H 0.327 -2.440 0.481", "H 1.835 0.029 0.967", "H -0.626 -0.638 4.051", "H 2.113 -1.307 -0.589", "H -0.049 2.618 -0.024", "H -2.509 2.481 -0.747", "H -1.905 2.695 1.743", "H 0.643 0.497 -2.301", "H -1.181 -0.114 -0.458", "H 1.062 1.935 -1.910", "H -2.388 -0.058 0.676", "H 2.325 0.152 -1.085", "H 0.064 -1.557 -1.607", "H -1.084 -1.196 -2.635"], "saddle 1": ["O 1.145 2.286 -0.663", "Ge 1.179 0.528 -0.677", "O 2.931 0.263 -0.455", "O 0.781 -0.380 -2.148", "N 0.405 -0.211 0.915", "Ge 1.391 -0.078 2.605", "F -1.357 0.655 -1.010", "O -1.425 3.197 -0.803", "O -0.404 -2.858 0.353", "O -2.523 -1.660 -0.879", "H 0.241 2.690 -0.725", "H 3.177 -0.674 -0.501", "H -0.185 -0.286 -2.263", "H -0.519 0.231 1.010", "H 1.884 1.366 2.657", "H 2.500 -1.119 2.472", "H 0.334 -0.419 3.657", "H -2.142 -0.739 -0.915", "H -1.639 3.616 -1.650", "H -1.584 2.220 -0.938", "H 0.197 -1.225 0.729", "H 0.133 -3.283 -0.333", "H -3.309 -1.594 -0.317", "H -1.210 -2.525 -0.119"], "intermediate 1": ["O -1.991 -1.473 1.686", "Ge -0.330 -0.899 1.296", "O 0.416 0.449 2.248", "O 0.591 -1.604 -0.089", "N -1.139 0.451 0.058", "Ge -2.396 -0.144 -1.297", "F 0.419 -2.156 2.457", "O 0.931 1.956 -1.452", "O 1.173 -0.585 -2.560", "O 2.392 1.851 0.916", "H -1.954 -2.210 2.317", "H 0.855 0.087 3.036", "H 1.139 -2.349 0.206", "H -1.623 1.141 0.644", "H -2.233 0.850 -2.451", "H -3.769 -0.066 -0.629", "H -1.983 -1.566 -1.671", "H -0.387 0.984 -0.421", "H 1.530 1.961 -0.672", "H 1.124 1.111 -1.919", "H 1.695 1.382 1.434", "H 0.986 -1.008 -1.687", "H 2.487 2.715 1.345", "H 2.066 -0.878 -2.796"], "saddle 2": ["O 0.600 0.543 -1.420", "Ge -0.961 -0.213 -1.748", "O -1.056 -1.967 -1.527", "O -2.320 0.776 -1.250", "N -0.846 -0.864 1.139", "Ge 0.827 -1.267 1.893", "F -1.130 -0.166 -3.516", "O 0.797 2.517 0.480", "O 2.630 -1.210 -1.414", "O -1.872 2.269 0.937", "H 1.351 -0.116 -1.416", "H -0.990 -2.090 -0.558", "H -2.157 1.324 -0.430", "H -0.905 2.468 0.842", "H 1.756 -0.086 1.582", "H 0.728 -1.490 3.417", "H 1.327 -2.551 1.207", "H -1.580 -1.457 1.536", "H 0.790 1.798 -0.197", "H 1.290 2.142 1.226", "H -2.321 3.127 0.899", "H 2.694 -1.670 -2.266", "H 2.464 -1.916 -0.767", "H -1.118 0.098 1.352"], "the products' complex": ["O 0.731 -1.596 0.666", "Ge -0.613 -0.812 1.611", "O -1.909 -1.357 0.393", "O -1.048 0.915 1.265", "N 1.455 0.239 -1.425", "Ge 2.819 1.326 -0.549", "F 0.692 -0.177 2.839", "O -1.387 -1.732 2.962", "O -0.975 1.705 -1.396", "O -2.452 -0.528 -2.111", "H 1.557 -1.520 1.171", "H -2.280 -0.857 -1.188", "H -0.477 1.495 1.794", "H 1.192 -0.555 -0.804", "H 2.113 1.849 0.699", "H 3.958 0.348 -0.263", "H 3.162 2.404 -1.576", "H 0.585 0.803 -1.574", "H -0.864 -1.618 3.770", "H 1.771 -0.133 -2.327", "H -3.413 -0.415 -2.165", "H -2.026 -2.318 0.423", "H -1.566 1.018 -1.783", "H -1.025 1.515 -0.430"]}, "run_times": ["search by a learned potential (OrbMol-v2) plus a model of solvation (24 atoms): 888 s on 32 vCPUs (Intel Xeon).", "convergence of saddles, with the descents to their ends, by B3LYP-D4 in C-PCM water, in PySCF, 4 runs (24 atoms): 612 to 859 s each on 8 vCPUs (AMD EPYC, Intel Xeon).", "relaxation of the lowest candidates by B3LYP-D4 in C-PCM water, in PySCF, 3 runs (24 atoms): 398 to 447 s each on 8 vCPUs (AMD EPYC, Intel Xeon).", "vibrations by B3LYP-D4 in C-PCM water, in PySCF, 6 runs (13 to 24 atoms): 156 to 1,259 s each on 16 vCPUs (AMD EPYC, Intel Xeon).", "def2-TZVPD single points in PySCF, in four functionals in SMD water, and in ωB97M-V also in C-PCM and a vacuum, 11 runs (2 to 24 atoms): 11 to 1,058 s each on 4 vCPUs (AMD EPYC, Intel Xeon).", "search by a learned potential (OrbMol-v2) plus a model of solvation, 2 runs (11 to 13 atoms): 124 to 238 s each on 16 vCPUs (AMD EPYC).", "relaxation of the lowest candidates by B3LYP-D4 in C-PCM water, in PySCF, 5 runs (2 to 13 atoms): 12 to 240 s each on 4 vCPUs (AMD EPYC).", "vibrations by B3LYP-D4 in C-PCM water, in PySCF, 4 runs (2 to 11 atoms): 7 to 113 s each on 4 vCPUs (AMD EPYC, Intel Xeon).", "search by a learned potential (OrbMol-v2) plus a model of solvation, 3 runs (2 to 8 atoms): 11 to 182 s each on 4 vCPUs (AMD EPYC, Intel Xeon)."]}